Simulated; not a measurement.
{"material": "amorphous SiO₂/largely crystalline HfO₂ with an oxide layer of 75% Mg and 25% Ta", "family": "dipole layers between amorphous silica and largely crystalline hafnia", "design": {"dopant": "Mg", "codopant": "Ta", "share": 25}, "added_cations_1e14_per_cm2": {"Mg": 5.44, "Ta": 1.81}, "method": "Learned potentials made this structure. NEP89 quenched the two films, and PET-MAD relaxed them, and then, with every mass set to 25 u, melted the middle of the stack at 5000 K, held it at 3200 K for 4.5 ps, cooled it to 1400 K in 9 ps and then to 100 K, and relaxed it. r²SCAN at 500 eV (PAW, Γ point, dipole correction) then relaxed it for up to 12 steps, towards 0.12 eV/Å. Atoms tagged 0 stayed where the potentials put them, and those tagged 2 moved as one body. The undoped stacks' and crystalline oxides' values were calculated beforehand in the DFT code, with the same PAW files. A threshold shift is the vacuum step of a blank, which is the same stack with a layer of HfO₂, less this stack's.", "check_against_measurements": "This method missed its check: for six elements, differences between mean shifts were 0.32 V off, where 0.25 was allowed and predicting no change gives 0.44. That supports a large change's direction, and not its size. The other quantities are unchecked.", "limits": "There is no silicon channel, gate metal or fixed charge, and the layer was put at the interface by hand. The potentials have no explicit long-range electrostatics. PET-MAD's energies favour large dipoles more than r²SCAN's do, so it probably exaggerates differences between layers. The slab's free faces can set its gap. The melt's height is fixed by an assumed volume for each oxide, which the added thickness mostly repeats.", "note": "This is one small glass. Its step scatters from glass to glass by 0.6 to 1.2 V, depending on the layer, so only the mean of many is a prediction. A state's shares are as the DFT code divides it among the atoms, and another division would give other shares.", "zero_of_the_shifts": "The blank only adds HfO₂ to HfO₂, which should shift nothing, yet its vacuum step lies 0.26 ± 0.05 V from that of the stack with no layer, for an unknown cause. So the zero of these shifts is unsure by about that much, and those from the blank were mostly more negative than the measured ones.", "threshold_shift_of_all_cells_V": {"mean": -0.267, "standard_error": 0.081, "cells": 128, "mean_from_the_stack_with_no_layer": -0.003}, "r2SCAN": {"vacuum_step_hafnia_less_silica_eV": 0.094, "slab_gap_eV": 3.812, "highest_filled_state_shares": {"O": 0.93, "Si": 0.0, "Hf": 0.07, "Ta": 0.0, "Mg": 0.0}, "lowest_empty_state_shares": {"O": 0.51, "Si": 0.07, "Hf": 0.19, "Ta": 0.17, "Mg": 0.05}, "threshold_shift_V": -0.548, "largest_force_left_eV_per_angstrom": 0.066, "dopants": {"Mg": {"effective_coordination_number": 4.26, "oxygen_bond_angstrom": 2.028, "share_of_its_oxygens_on_Si": 0.31, "share_of_its_oxygens_on_Hf": 0.77}, "Ta": {"effective_coordination_number": 4.35, "oxygen_bond_angstrom": 1.914, "share_of_its_oxygens_on_Si": 0.3, "share_of_its_oxygens_on_Hf": 0.7}}, "Si_O_Si_bridges": 43, "oxygens_on_one_Si": 10, "O_O_bonds": 0}, "structure_from_the_learned_potentials": {"cell_angstrom": [10.5, 10.5, 29.0], "elements": "O O Si Si Si O O O Si O O Si O O Si O Si O Si Si O O O O O Si O Si O O O O Si O Si Si O O Si O O O O Si O O O O O O Si O O Si O O O O O O Si O Si O Si Si O O O Si Si O O O O O O O Hf O O Hf O Hf O Hf Hf O Hf O Hf Hf O O Hf O O O Hf O O O O O O Hf O O Hf O O Hf O O Hf O Hf O Hf O Hf Hf Hf O Hf O Hf O O O Hf O O O O O O O O O Hf O O Hf O Ta O O Mg Mg Ta Mg Mg Mg O O O Mg O O O O O", "tags": "1110001110011001101110100001111000000010001001111010111100111110101110002211112111212211122112112221222112211121111121111221221112121211221111121111111111111111111", "positions_angstrom": [[3.86, 9.18, 10.235], [9.535, 0.544, 10.995], [1.061, 6.731, 11.134], [5.177, 0.056, 7.046], [10.236, 8.836, 7.432], [8.065, 0.122, 8.746], [5.114, 3.53, 10.66], [1.692, 0.001, 10.755], [5.085, 0.338, 12.728], [1.141, 4.42, 7.826], [4.697, 5.555, 5.866], [0.967, 3.58, 11.644], [6.07, 10.19, 13.854], [2.021, 5.082, 5.461], [1.091, 3.98, 6.26], [1.994, 7.962, 11.704], [8.339, 5.444, 15.206], [6.965, 6.523, 7.009], [9.039, 9.994, 9.854], [4.783, 4.816, 9.668], [1.218, 6.481, 9.557], [5.476, 10.496, 8.609], [8.201, 6.652, 9.487], [4.266, 1.364, 6.647], [8.49, 2.088, 7.017], [3.159, 6.142, 5.992], [2.283, 10.496, 5.676], [4.769, 0.024, 10.014], [1.449, 5.231, 11.799], [1.392, 2.643, 10.372], [5.124, 6.171, 10.392], [9.384, 10.019, 6.636], [2.674, 8.983, 6.19], [4.204, 9.258, 6.767], [2.622, 1.268, 6.66], [8.585, 3.684, 6.673], [8.774, 4.814, 7.853], [2.877, 6.382, 7.579], [2.192, 1.289, 9.846], [6.706, 0.15, 6.44], [2.934, 7.616, 5.308], [1.292, 8.655, 7.021], [8.697, 9.844, 13.349], [8.154, 0.487, 7.168], [1.854, 2.555, 6.081], [8.224, 8.911, 10.702], [3.164, 4.622, 9.458], [2.176, 1.337, 15.559], [8.765, 4.328, 14.08], [9.471, 7.399, 7.24], [8.508, 3.445, 12.768], [7.084, 4.106, 6.082], [7.566, 7.025, 12.205], [9.472, 0.576, 12.619], [5.796, 0.114, 11.267], [5.096, 1.981, 12.938], [10.009, 3.853, 5.827], [5.543, 4.683, 8.23], [0.331, 1.034, 13.329], [10.02, 7.049, 11.436], [8.499, 7.341, 10.915], [5.168, 1.473, 17.117], [2.736, 9.401, 11.392], [2.164, 1.002, 8.219], [5.417, 3.429, 12.238], [2.068, 5.464, 8.642], [7.021, 6.326, 14.796], [3.785, 1.326, 10.154], [8.395, 1.828, 13.071], [8.352, 6.4, 7.872], [6.032, 5.204, 6.756], [10.206, 9.215, 9.013], [9.412, 3.256, 22.048], [1.906, 10.117, 21.429], [9.6, 1.389, 19.907], [2.456, 6.744, 17.624], [10.329, 3.37, 18.05], [5.064, 6.69, 18.618], [3.348, 8.517, 21.877], [9.946, 1.957, 15.689], [8.106, 6.93, 18.23], [1.112, 6.343, 16.058], [9.99, 8.6, 23.692], [5.946, 3.727, 20.765], [1.937, 1.522, 23.354], [3.118, 1.48, 21.691], [7.183, 8.345, 13.9], [4.98, 5.508, 20.992], [3.551, 1.436, 18.23], [4.166, 3.299, 21.844], [8.723, 1.338, 21.843], [0.506, 10.433, 19.763], [5.106, 4.818, 16.256], [6.847, 4.673, 22.588], [5.995, 10.348, 20.793], [7.713, 4.647, 20.077], [9.803, 6.95, 21.806], [7.249, 7.664, 23.619], [5.974, 6.537, 22.667], [4.769, 7.863, 16.239], [9.917, 10.092, 21.552], [1.541, 3.472, 21.554], [2.018, 8.568, 23.508], [6.854, 1.872, 21.086], [5.369, 3.685, 18.797], [0.663, 6.843, 23.267], [1.76, 6.732, 21.569], [1.962, 1.552, 19.887], [6.646, 7.507, 19.537], [2.502, 5.115, 19.76], [1.929, 4.948, 23.577], [9.272, 8.306, 17.223], [2.718, 3.262, 18.03], [7.655, 9.115, 20.177], [9.226, 1.574, 17.6], [0.527, 0.562, 17.846], [8.756, 5.16, 21.808], [0.039, 6.124, 17.75], [1.263, 3.475, 19.442], [7.854, 2.908, 18.332], [1.19, 6.782, 19.462], [3.06, 5.093, 21.868], [0.548, 3.305, 23.248], [2.874, 8.164, 19.885], [8.419, 8.46, 22.214], [9.932, 1.34, 23.536], [3.904, 8.258, 18.119], [10.326, 5.116, 20.039], [8.584, 10.096, 17.775], [7.416, 10.254, 22.212], [6.316, 3.155, 17.083], [9.953, 5.131, 23.589], [9.83, 3.601, 11.805], [5.433, 8.308, 21.43], [7.48, 6.81, 21.246], [7.717, 8.866, 15.74], [3.978, 6.684, 22.929], [4.344, 10.441, 22.115], [0.594, 8.389, 16.172], [5.627, 9.318, 18.718], [8.912, 4.795, 18.464], [0.119, 8.511, 19.047], [4.518, 1.154, 19.936], [0.724, 10.19, 23.142], [5.299, 7.508, 13.58], [0.964, 2.382, 14.735], [1.797, 3.092, 12.944], [7.955, 4.609, 16.538], [5.732, 6.252, 12.134], [7.716, 0.674, 14.603], [4.858, 6.411, 15.173], [2.673, 4.758, 13.599], [1.51, 10.153, 16.443], [3.956, 5.016, 18.299], [7.03, 3.841, 12.248], [3.045, 10.054, 17.639], [1.255, 4.301, 15.188], [6.616, 10.339, 17.199], [7.464, 1.497, 16.28], [9.57, 6.473, 15.395], [2.966, 6.279, 14.827], [4.675, 4.651, 13.063], [3.589, 10.112, 12.642]]}, "structure_after_r2SCAN": {"cell_angstrom": [10.5, 10.5, 29.0], "elements": "O O Si Si Si O O O Si O O Si O O Si O Si O Si Si O O O O O Si O Si O O O O Si O Si Si O O Si O O O O Si O O O O O O Si O O Si O O O O O O Si O Si O Si Si O O O Si Si O O O O O O O Hf O O Hf O Hf O Hf Hf O Hf O Hf Hf O O Hf O O O Hf O O O O O O Hf O O Hf O O Hf O O Hf O Hf O Hf O Hf Hf Hf O Hf O Hf O O O Hf O O O O O O O O O Hf O O Hf O Ta O O Mg Mg Ta Mg Mg Mg O O O Mg O O O O O", "tags": "1110001110011001101110100001111000000010001001111010111100111110101110002211112111212211122112112221222112211121111121111221221112121211221111121111111111111111111", "positions_angstrom": [[3.842, 9.123, 10.189], [9.524, 0.482, 10.989], [1.035, 6.669, 11.135], [5.177, 0.056, 7.046], [10.236, 8.836, 7.432], [8.065, 0.122, 8.746], [5.121, 3.486, 10.628], [1.691, -0.067, 10.727], [5.082, 0.232, 12.712], [1.141, 4.42, 7.826], [4.697, 5.555, 5.866], [0.93, 3.5, 11.625], [6.065, 10.081, 13.828], [2.021, 5.082, 5.461], [1.091, 3.98, 6.26], [1.982, 7.894, 11.692], [8.319, 5.258, 15.209], [6.965, 6.523, 7.009], [9.017, 9.956, 9.848], [4.779, 4.79, 9.667], [1.193, 6.457, 9.551], [5.476, 10.496, 8.609], [8.194, 6.614, 9.479], [4.266, 1.364, 6.647], [8.49, 2.088, 7.017], [3.159, 6.142, 5.992], [2.283, 10.496, 5.676], [4.758, -0.034, 10.009], [1.389, 5.154, 11.774], [1.378, 2.587, 10.342], [5.12, 6.136, 10.398], [9.384, 10.019, 6.636], [2.674, 8.983, 6.19], [4.204, 9.258, 6.767], [2.622, 1.268, 6.66], [8.585, 3.684, 6.673], [8.774, 4.814, 7.853], [2.877, 6.382, 7.579], [2.189, 1.24, 9.851], [6.706, 0.15, 6.44], [2.934, 7.616, 5.308], [1.292, 8.655, 7.021], [8.706, 9.704, 13.319], [8.154, 0.487, 7.168], [1.854, 2.555, 6.081], [8.187, 8.862, 10.66], [3.158, 4.613, 9.454], [2.195, 1.124, 15.51], [8.802, 4.195, 14.053], [9.471, 7.399, 7.24], [8.509, 3.312, 12.754], [7.084, 4.106, 6.082], [7.547, 6.947, 12.176], [9.477, 0.446, 12.611], [5.793, 0.017, 11.251], [5.06, 1.878, 12.892], [10.009, 3.853, 5.827], [5.543, 4.683, 8.23], [0.362, 0.87, 13.282], [10.002, 7.025, 11.432], [8.481, 7.303, 10.909], [5.185, 1.186, 17.069], [2.728, 9.324, 11.362], [2.164, 1.002, 8.219], [5.412, 3.323, 12.206], [2.068, 5.464, 8.642], [7.005, 6.116, 14.74], [3.779, 1.269, 10.17], [8.417, 1.699, 13.079], [8.352, 6.4, 7.872], [6.032, 5.204, 6.756], [10.206, 9.215, 9.013], [9.437, 2.946, 22.009], [1.931, 9.807, 21.39], [9.643, 1.105, 19.869], [2.472, 6.475, 17.595], [10.342, 3.084, 18.013], [5.071, 6.393, 18.564], [3.374, 8.207, 21.838], [9.955, 1.688, 15.649], [8.132, 6.645, 18.2], [1.131, 6.123, 16.052], [10.016, 8.291, 23.653], [5.973, 3.416, 20.738], [1.962, 1.212, 23.315], [3.143, 1.171, 21.652], [7.136, 8.208, 13.897], [5.009, 5.211, 20.936], [3.583, 1.142, 18.202], [4.191, 2.989, 21.804], [8.748, 1.028, 21.804], [0.535, 10.141, 19.726], [5.112, 4.567, 16.188], [6.872, 4.363, 22.549], [6.019, 10.036, 20.764], [7.717, 4.367, 20.031], [9.828, 6.641, 21.768], [7.274, 7.354, 23.58], [5.999, 6.227, 22.628], [4.805, 7.628, 16.226], [9.942, 9.782, 21.513], [1.566, 3.163, 21.515], [2.043, 8.259, 23.468], [6.885, 1.566, 21.041], [5.364, 3.382, 18.763], [0.688, 6.533, 23.228], [1.785, 6.422, 21.53], [1.986, 1.245, 19.842], [6.657, 7.179, 19.517], [2.513, 4.813, 19.714], [1.954, 4.638, 23.538], [9.32, 8.027, 17.246], [2.726, 2.954, 17.993], [7.672, 8.789, 20.141], [9.241, 1.292, 17.582], [0.542, 0.27, 17.801], [8.781, 4.85, 21.77], [0.072, 5.836, 17.734], [1.275, 3.164, 19.403], [7.871, 2.648, 18.293], [1.214, 6.475, 19.445], [3.085, 4.783, 21.829], [0.574, 2.995, 23.209], [2.889, 7.868, 19.853], [8.444, 8.15, 22.175], [9.958, 1.03, 23.497], [3.923, 7.978, 18.103], [10.336, 4.812, 20.009], [8.596, 9.816, 17.764], [7.441, 9.944, 22.173], [6.324, 2.88, 17.067], [9.978, 4.821, 23.55], [9.796, 3.491, 11.753], [5.458, 7.998, 21.391], [7.506, 6.502, 21.219], [7.677, 8.681, 15.711], [4.004, 6.374, 22.89], [4.369, 10.131, 22.076], [0.624, 8.145, 16.153], [5.642, 9.017, 18.704], [8.926, 4.518, 18.432], [0.142, 8.217, 19.007], [4.543, 0.859, 19.908], [0.75, 9.88, 23.103], [5.279, 7.365, 13.586], [0.967, 2.173, 14.722], [1.758, 2.977, 12.907], [7.937, 4.37, 16.504], [5.724, 6.153, 12.138], [7.755, 0.492, 14.6], [4.867, 6.183, 15.151], [2.67, 4.569, 13.619], [1.54, 9.906, 16.386], [3.964, 4.725, 18.27], [7.027, 3.699, 12.25], [3.066, 9.772, 17.59], [1.256, 4.087, 15.182], [6.63, 10.024, 17.15], [7.486, 1.243, 16.283], [9.528, 6.299, 15.454], [2.969, 6.085, 14.806], [4.671, 4.532, 13.045], [3.589, 10.007, 12.615]]}, "run_times": ["melt and quench of 2 cells with the learned potential PET-MAD, 64 runs (163 atoms): 2,509 to 5,820 s each on 4 vCPUs (AMD EPYC, Intel Xeon).", "r²SCAN relaxation, 128 runs (163 atoms): 96 to 949 s each on 16 vCPUs (AMD EPYC, Intel Xeon).", "HSE06 single point, 4 runs (163 atoms): 372 to 1,101 s each on 16 vCPUs (AMD EPYC, Intel Xeon)."]}